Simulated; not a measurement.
{"formula": "K2LaYTe4", "space_group": "P2/m", "property": "refractive index and optical absorption", "method": {"name": "r²SCAN+rVV10 by independent particles, moved to HSE06's gap, without excitons, local fields, phonons or spin–orbit coupling", "program": "dft", "known_error": "In our tests on 54 crystals with direct gaps over 1.2 eV, it missed the refractive index measured below the gap by 3% on average, while Abbe numbers were about a quarter too high, and absorption near the edge was often only half the measured."}, "notes": ["If p, d or f levels of Te form a band edge, spin–orbit coupling mixes them, which can brighten a weak or forbidden transition, though not one that parity forbids, and can shrink the spread between polarisations. r²SCAN+rVV10 misplaces the f levels of La, so the transitions from or to them are unreliable.", "The onsets share the error of HSE06's gap. In our tests on 150 semiconductors to which it gave 1 to 4 eV, HSE06 missed the measured gap by 0.3 eV on average, and was up to about 1 eV too narrow in ionic ones.", "The remaining notes are on the crystal's structure and ground state.", "The gap in r²SCAN+rVV10 is typically 20 to 30% too narrow, by our tests.", "With spin–orbit coupling a gap in r²SCAN+rVV10 is usually too narrow, so it needn't be nearer the real one than the gap without."], "caution": "Some of these results are doubtful; see the notes after them.", "values": {"refractive_index_at_long_wavelengths": 2.47, "electronic_permittivity": 6.08, "refractive_index_at_589_nm": 2.76, "refractive_index_at_589_nm_by_polarisation": {"perpendicular to the ab plane": 2.57, "along b": 2.85, "along a": 2.86}, "birefringence_at_long_wavelengths": 0.163, "birefringence_at_589_nm": 0.29, "abbe_number": null, "onset_of_direct_absorption_at_1_per_μm_eV": 2.69, "onset_above_band_gap_eV": 0.64, "onset_of_direct_absorption_at_10_per_μm_eV": 2.88, "direct_absorption_at_589_nm_per_μm": 0, "efficiency_of_an_ideal_solar_cell_0.5_μm_thick_by_direct_absorption_percent": 7.0}, "structure": {"cell": {"a": 7.929, "b": 4.573, "c": 8.515, "beta": 108.04}, "sites": [["K", "1a", 0, 0, 0], ["K", "1e", 0.5, 0.5, 0], ["La", "1f", 0, 0.5, 0.5], ["Y", "1g", 0.5, 0, 0.5], ["Te", "2m", 0.2498, 0, 0.7185], ["Te", "2n", 0.2718, 0.5, 0.2864]], "relaxed_in": "r²SCAN+rVV10", "starting_structure": "a calculated one from the Alexandria database"}, "ground_state": {"method": "r²SCAN+rVV10", "program": "dft", "energy_above_hull_meV_per_atom": 7, "magnetic_order": "none"}, "notes_on_the_results": {"notes": ["Every transition is moved up by 0.32 eV, which makes the least direct gap 2.06 eV, as in HSE06. That is also its band gap, to within 0.02 eV.", "The transition across r²SCAN+rVV10's least direct gap, at Γ, is forbidden or nearly so: its Kane energy 2|p|²/m is under 0.01 eV. The first transition at that point whose mean Kane energy is 1 eV or more lies 0.78 eV higher.", "Direct absorption that is under 1 per μm, but can still matter in a thick piece, begins at the least direct gap of 2.06 eV.", "Some polarisation reaches 1 per μm at 2.65 eV, and at 2.82 eV all of them do, a spread of 0.17 eV. The first polarisation lies along b and the last nearly perpendicular to the ab plane, 90° apart.", "Up to 9 eV, the mean ε₂, smoothed by 0.1 eV, has peaks of 10 at 3.2 eV and 8.2 at 5.4 eV.", "The mean index rises by 0.3829 from 656 to 486 nm, for an Abbe number of 4.6, which doesn't count, since the crystal absorbs at or near those wavelengths.", "Sunlight (AM1.5G) offers 13.6 mA/cm² above the band gap of 2.05 eV, of which a film 500 nm thick on a mirror, with no reflection at its front, absorbs 4.4. With only the radiative loss of a perfect absorber with that gap, a film's efficiency would be 7.0%.", "Spin–orbit coupling, which is left out, narrows the least direct gap by 0.30 eV, and may move the onsets by as much. A solar cell's efficiency could be far from this one."]}, "run_times": {"this_property": ["HSE06 single point with band energies (8 atoms, 45 k-points, bands at 5 k-points): 18 s on 16 vCPUs (AMD EPYC).", "r²SCAN+rVV10 single point with independent-particle optics (8 atoms, 54 k-points, 119 bands, k·p interpolation between the k-points): 42 s on 4 vCPUs (AMD EPYC).", "r²SCAN+rVV10 single point with independent-particle optics (8 atoms, 54 k-points, 1 k-point for the optics, 35 empty bands): 21 s on 4 vCPUs (AMD EPYC).", "Together these used 9.0 vCPU-minutes."]}}